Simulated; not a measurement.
{"formula": "CsBaCrCl6", "space_group": "P312", "property": "refractive index and optical absorption", "method": {"name": "r²SCAN+U+rVV10 by independent particles, moved to HSE06's gap, without excitons, local fields, phonons or spin–orbit coupling", "program": "dft", "known_error": "We have no test on magnets, and in our tests on 54 other crystals with direct gaps over 1.2 eV, it missed the refractive index measured below the gap by 3% on average."}, "notes": ["In a magnet one shift for all transitions is crude, and those within an ion's own shell, which colour many such crystals, are missing.", "The onsets share the error of HSE06's gap. In our tests on 44 magnetic insulators of 3d metals, HSE06 missed the measured gap, mostly an edge of absorption, by 0.7 eV on average, and was usually too wide.", "The remaining notes are on the crystal's structure and ground state.", "In our tests on five chlorides and bromides, the gap in r²SCAN with a U was up to 1.5 eV too narrow.", "r²SCAN+U+rVV10 can choose the wrong magnetic order, or give one to a crystal that really has none."], "caution": "The crystal's structure or ground state is in some doubt; see the notes after the results.", "structure": {"cell": {"a": 7.262, "c": 6.954}, "sites": [["Cs", "1a", 0, 0, 0], ["Ba", "1d", "1/3", "2/3", 0.5], ["Cr", "1f", "2/3", "1/3", 0.5], ["Cl", "6l", 0.4037, 0.0686, 0.701]], "relaxed_in": "r²SCAN+U+rVV10 (U = 1 eV on Cr)", "starting_structure": "a calculated one from the Alexandria database"}, "values": {"refractive_index_at_long_wavelengths": 1.65, "electronic_permittivity": 2.71, "refractive_index_at_589_nm": 1.68, "refractive_index_at_589_nm_by_polarisation": {"across c": 1.68, "along c": 1.66}, "birefringence_at_long_wavelengths": 0.021, "birefringence_at_589_nm": 0.022, "abbe_number": 32, "onset_of_direct_absorption_at_1_per_μm_eV": 4.47, "onset_above_band_gap_eV": 0.16, "onset_of_direct_absorption_at_10_per_μm_eV": 4.91, "direct_absorption_at_589_nm_per_μm": 0, "efficiency_of_an_ideal_solar_cell_0.5_μm_thick_by_direct_absorption_percent": 0.0}, "ground_state": {"method": "r²SCAN+U+rVV10", "program": "dft", "energy_above_hull_meV_per_atom": 126, "magnetic_order": "ferromagnetic", "kind_of_order_is_decided_in_this_method": false}, "notes_on_the_results": {"notes": ["Every transition is moved up by 1.27 eV, which makes the least direct gap 4.38 eV, as in HSE06. The band gap in HSE06 is 4.31 eV, and without a phonon or the flip of a spin nothing is absorbed between the two.", "The transition across r²SCAN+U+rVV10's least direct gap, at L, is forbidden or nearly so: its Kane energy 2|p|²/m is under 0.01 eV. The first transition at that point whose mean Kane energy is 1 eV or more lies 2.15 eV higher.", "The polarisations' onsets lie close together: their spread, from where one reaches 1 per μm to where all do, is 0.03 eV.", "Up to 11 eV, the mean ε₂, smoothed by 0.1 eV, has peaks of 1.5 at 5.2 eV, 5.8 at 6.6 eV, 2.6 at 8.1 eV and 3.2 at 9.7 eV.", "The remaining notes are on the crystal's structure and ground state.", "The magnetic order is undecided, since the lowest states are too close to rank with confidence.", "The gap depends on the order: in r²SCAN+U+rVV10 and on the same k-points, another state, with opposed spins and no net moment, has a gap that is 0.09 eV wider."]}, "run_times": {"this_property": ["HSE06 single point with band energies (9 atoms, 3×3×3 k-mesh, bands at 8 k-points, spin-polarised): 61 s on 16 vCPUs (Intel Xeon).", "r²SCAN+U+rVV10 single point with independent-particle optics (9 atoms, 150 k-points, 104 bands, k·p interpolation between the k-points, spin-polarised): 42 s on 16 vCPUs (Intel Xeon).", "r²SCAN+U+rVV10 single point with independent-particle optics (9 atoms, 150 k-points, 1 k-point for the optics, 33 empty bands, spin-polarised): 17 s on 16 vCPUs (AMD EPYC).", "Together these used 32 vCPU-minutes."]}}